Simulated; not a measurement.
{"material": "amorphous Al₂O₃", "defect": "Ni in place of Al", "method": "These results are calculated by density functional theory, in the hybrid HSE06 unless a key names another functional. The film is modelled by 6 periodic cells, with no surface, which were chosen from 8 for a low energy and a wide gap. First the learned potential PET-MAD-S 1.6 quenched them from the melt at about 60 K/ps, with springs to keep hot anions from pairing. r²SCAN then aged each by keeping whichever of over 100 local disturbances lowered it, and r²SCAN+rVV10 relaxed it to zero stress. Plain r²SCAN then relaxed its atoms once more. Each site is a random Al atom of a cell. The film only relaxes about the defect, and isn't melted or annealed with it, so an impurity that was there during growth may be bonded otherwise. Our plane-wave PAW DFT code relaxed each charge at fixed volume and spin, first in r²SCAN (500 eV) from distorted starts and from the neighbouring charges' structures, and then in HSE06 (450 eV) from the best of those, at the k-point (¼, ¼, ¼), with Γ too for the band edges. Spin–orbit coupling and zero-point motion are left out. Charged cells have Kumagai and Oba's correction, and vertical levels that of Gake et al., both in our own code, with the film's dielectric constants from perturbation theory in r²SCAN, at Γ in one to three of its cells.", "known_error": "In our tests, mostly on vacancies, H and main-group guests in oxides and nitrides, a site's thermodynamic level in HSE06 moved by 0.05 eV in VASP at the same structures (root mean square), by 0.2 in a cell four times as large, and by 0.2 with 60% more starts, which moved a mean of six sites by 0.1. Most hardly moved, and a few by 1 eV or more. Those starts moved HSE06's vertical levels by 0.4 eV, and formation energies in both HSE06 and r²SCAN by 0.2, apart from two sites in Si₃N₄. Where we compared them, HSE06's gaps of such cells lay from about 1.5 eV under measured ones (SiO₂ and AlN) to about 1 over (Nb₂O₅), so whether a level near an edge is in a real film's gap isn't settled.", "check_against_measurements": "In HSE06, eleven vertical levels in amorphous oxides were 0.9 eV from measured absorption, photoemission and detrapping energies (root mean square), which misses our bar of 0.6, though an absorption also has the attraction that these leave out. The error in a change was 1.2 eV, against 2.1 for predicting none. HSE06's thermodynamic levels in two silicate glasses failed against redox potentials in melts: under 80% of pairs were in order, and changes were worse than predicting none. A melt compensates each charge and these cells don't, and the errors follow the defect's charge, by about 1 eV for each unit.", "definitions": "A level is the Fermi level at which two relaxed charges are equal in energy, whatever barrier lies between them. A vertical level keeps the atoms of its first charge, and has no attraction between electron and hole. Each method's edges are its own highest filled and lowest empty levels of the same cell with nothing added. They can be tail states, and they and the film's own traps can lie on the miscoordinated atoms that a fast quench leaves. U is the level at which a charge gains an electron less that at which it loses one. It is given only at sites where every carrier is on or beside the defect, and the spin on the Ni changes in both steps with no bond between anions made or broken, so its mean needn't be the difference of the mean levels. A carrier counts as spread if under about half of it lies in a sphere of 15 atoms' volume. So small a cell can't hold a shallow, hydrogen-like state. A state with no unpaired electron is spin-restricted. Each method has its own state of each charge, which is the lowest that it found, except that one with a spread carrier has to be 0.7 eV lower to count, and one with a carrier trapped elsewhere 0.5 eV. Charges that weren't tried can be lower, as the film itself can trap further carriers. A bond is any contact within 0.45 Å of the covalent radii's sum that no third atom bridges at over 80°. Formation energies have the Fermi level at the method's own valence edge, and exchange atoms with fcc Ni and fcc Al. They leave out what the glass itself gained, where undoing the defect shows a gain. If the Ni held all the change, its formal valence would be the charge plus 3. An atom's spin or share is that in its Voronoi cell.", "charges_tried": ["+1", "0", "−1", "−2"], "site": "3 of 6", "place_angstrom": [8.07, 2.17, 9.55], "bonds_of_the_Al_that_was_there_in_r2scan": "O at 1.75, O at 1.75, O at 1.77, O at 1.78 Å", "the_host_cells_atoms_by_number_of_bonds_in_r2scan": {"Al": {"4": 24, "5": 19, "6": 1}, "O": {"2": 4, "3": 59, "4": 3}}, "structure_before_relaxing_made_from_the_r2scan_host": {"lattice_angstrom": [[10.36, -0.039, 0.271], [-0.034, 10.699, -0.003], [0.277, 0.0, 10.578]], "positions_angstrom": {"Al1": [6.64, 3.49, 2.89], "Al2": [4.87, 0.6, 7.61], "Al3": [2.27, 4.06, 1.76], "Al4": [3.29, 3.56, 9.6], "Al5": [0.26, 8.84, 6.88], "Al6": [3.86, 2.22, 3.16], "Al7": [3.17, 7.87, 3.93], "Al8": [5.97, -0.2, 2.23], "Al9": [10.06, 8.43, 10.14], "Al10": [4.71, -0.04, 4.65], "Al11": [8.14, 10.13, 8.16], "Al12": [0.46, 6.26, 5.13], "Al13": [3.46, 5.35, 4.43], "Al14": [5.37, 5.02, 0.51], "Al15": [1.55, 4.8, 7.58], "Al16": [7.13, 4.72, 5.48], "Al17": [10.1, 0.79, 10.67], "Al18": [1.89, 7.46, 0.78], "Al19": [8.29, 7.27, 4.02], "Al20": [7.85, 9.95, 4.78], "Al21": [5.95, 6.98, 3.01], "Al22": [2.87, 0.37, 9.79], "Al23": [0.23, 5.87, 2.11], "Al24": [1.54, 1.74, 7.71], "Al25": [4.91, 2.13, 0.48], "Al26": [2.73, 7.64, 8.69], "Al27": [7.89, 6.03, 0.9], "Al28": [6.01, 8.45, 6.64], "Al29": [8.56, 1.35, 2.71], "Al30": [9.77, 3.57, 4.16], "Al31": [2.48, 9.98, 6.29], "Al32": [5.62, 10.11, 9.77], "Al33": [0.95, 1.42, 2.79], "Al34": [4.57, 7.96, 0.97], "Al35": [2.71, 10.08, 2.18], "Al36": [9.54, 3.67, 7.27], "Al37": [4.51, 5.61, 7.4], "Al38": [10.14, 9.27, 2.44], "Al39": [4.81, 3.06, 5.75], "Al40": [7.15, 7.49, 9.43], "Al41": [9.93, 0.85, 5.75], "Al42": [10.46, 4.06, 10.46], "Al43": [6.22, 3.58, 8.28], "O44": [9.73, 6.1, 3.99], "O45": [8.01, 3.18, 8.09], "O46": [0.76, 10.31, 5.93], "O47": [9.71, 9.16, 8.56], "O48": [5.12, 10.07, 6.33], "O49": [7.03, 6.0, 4.34], "O50": [5.39, 2.39, 2.24], "O51": [5.5, 8.72, 2.36], "O52": [8.98, 8.91, 3.73], "O53": [2.1, 6.56, 4.51], "O54": [1.24, 0.91, 9.28], "O55": [1.8, 3.81, 10.6], "O56": [6.08, 3.57, 4.6], "O57": [1.96, 5.85, 1.54], "O58": [8.75, 4.0, 5.64], "O59": [3.99, 3.88, 0.65], "O60": [2.33, 10.07, 0.54], "O61": [8.89, 0.64, 4.27], "O62": [9.52, 5.29, 1.0], "O63": [4.83, 7.33, 7.3], "O64": [8.72, 0.54, 9.47], "O65": [9.81, 9.76, 0.74], "O66": [3.24, 9.4, 4.8], "O67": [7.5, 0.5, 1.72], "O68": [6.82, 5.84, 10.0], "O69": [4.52, 6.76, 4.11], "O70": [0.61, 4.18, 2.72], "O71": [6.48, 0.24, 8.48], "O72": [6.27, 4.9, 6.99], "O73": [6.35, -0.06, 4.04], "O74": [3.4, 4.04, 3.31], "O75": [10.36, 2.04, 7.15], "O76": [5.26, 6.37, 12.15], "O77": [8.5, 10.51, 6.46], "O78": [2.94, 0.8, 7.09], "O79": [3.82, 1.87, 9.85], "O80": [7.62, 7.09, 2.31], "O81": [2.41, 2.12, 2.14], "O82": [4.13, 1.72, 4.85], "O83": [1.13, 10.33, 2.92], "O84": [2.72, 6.01, 7.96], "O85": [10.08, 7.45, 6.29], "O86": [6.79, 4.61, 1.56], "O87": [3.88, 4.59, 5.97], "O88": [6.04, 8.53, 10.32], "O89": [5.19, 0.34, 0.63], "O90": [4.09, 0.24, 2.92], "O91": [7.08, 8.35, 5.21], "O92": [0.41, 2.14, 4.32], "O93": [2.04, 8.68, 7.39], "O94": [2.98, 8.29, 2.2], "O95": [10.09, 1.34, 1.84], "O96": [8.33, 3.04, 3.17], "O97": [6.45, 2.78, 9.97], "O98": [4.09, 10.17, 8.88], "O99": [7.21, 8.49, 7.98], "O100": [10.36, 4.52, 8.72], "O101": [8.67, 7.4, 10.3], "O102": [3.35, 7.56, -0.3], "O103": [0.7, 4.76, 6.04], "O104": [5.34, 2.32, 7.24], "O105": [2.33, 3.29, 8.04], "O106": [1.25, 7.65, 9.76], "O107": [4.68, 4.48, 8.83], "O108": [9.48, 2.62, 10.47], "O109": [10.73, 7.66, 2.03], "Ni110": [8.07, 2.17, 9.55]}}, "gap_in_hse06_ev": 5.53, "gap_in_r2scan_ev": 4.41, "levels": [{"charges": "+1/0", "above_valence_edge_in_hse06_ev": 1.1, "below_conduction_edge_in_hse06_ev": 4.42, "above_valence_edge_in_r2scan_ev": 0.0, "notes_on_hse06": ["Here a carrier lies mainly on the film's atoms beyond the defect's first neighbours at charge +1, in a trap that the film has anyway or that the defect made."]}, {"charges": "0/−1", "above_valence_edge_in_hse06_ev": 1.43, "below_conduction_edge_in_hse06_ev": 4.09, "above_valence_edge_in_r2scan_ev": 1.18}, {"charges": "−1/−2", "above_valence_edge_in_hse06_ev": 5.41, "below_conduction_edge_in_hse06_ev": 0.11, "above_valence_edge_in_r2scan_ev": 4.49}], "vertical_levels": [{"from_charge": "0", "to_charge": "−1", "above_valence_edge_in_hse06_ev": 3.25, "below_conduction_edge_in_hse06_ev": 2.27}, {"from_charge": "−1", "to_charge": "0", "above_valence_edge_in_hse06_ev": 0.19, "below_conduction_edge_in_hse06_ev": 5.33}, {"from_charge": "−2", "to_charge": "−1", "above_valence_edge_in_hse06_ev": 3.33, "below_conduction_edge_in_hse06_ev": 2.19}], "u_by_charge_in_hse06_ev": {"−1": 3.98}, "states_in_hse06": [{"charge": "+1", "unpaired_electrons": 2, "carriers": "some trapped elsewhere in the film", "lowest_of_the_charges_tried_at_fermi_levels": "below 1.10 eV", "formation_energy_in_r2scan_ev": 6.08, "correction_included_in_hse06_ev": 0.28, "bonds_of_the_added_Ni": "O at 1.75, O at 1.89, O at 1.96, O at 1.96, O at 2.08 Å", "atoms_with_most_spin": [{"atom": "Ni110", "spin": 0.96}, {"atom": "O51", "spin": 0.87, "from_the_added_atom_angstrom": 5.0, "bonds": "Al at 1.89, Al at 1.93 Å"}, {"atom": "O45", "spin": 0.12, "from_the_added_atom_angstrom": 2.0, "bonds": "Al at 1.72, Al at 1.78, Ni at 1.96 Å"}], "other_minima": [{"uncorrected_energy_over_this_in_hse06_ev": 0.49, "unpaired_electrons": 4}, {"uncorrected_energy_over_this_in_hse06_ev": 0.84, "unpaired_electrons": 0, "carriers": "on or beside the defect"}], "unpaired_electrons_tried_in_either_method": [0, 2, 4], "starts": {"HSE06": 3, "r²SCAN": 19}, "largest_force_ev_per_angstrom": 0.019, "relaxed_positions_of_atoms_that_moved_over_0.15_angstrom": {"Al1": [6.65, 3.32, 3.05], "Al7": [3.34, 7.82, 3.91], "Al8": [5.91, 0.23, 2.23], "Al13": [3.3, 5.3, 4.5], "Al15": [1.52, 4.75, 7.4], "Al16": [7.18, 4.64, 5.61], "Al21": [5.97, 6.16, 2.91], "Al25": [4.76, 2.24, 0.52], "Al27": [7.95, 6.23, 0.84], "Al30": [9.88, 3.61, 4.32], "Al36": [9.35, 3.39, 7.45], "O45": [7.84, 2.99, 8.15], "O48": [5.27, 10.17, 6.39], "O49": [7.07, 5.86, 4.42], "O50": [5.36, 2.27, 2.35], "O51": [5.47, 9.04, 2.11], "O56": [6.14, 3.45, 4.76], "O58": [8.83, 3.97, 5.81], "O61": [8.99, 0.56, 4.16], "O64": [8.9, 0.52, 9.41], "O66": [3.42, 9.32, 4.87], "O67": [7.47, 0.79, 1.64], "O68": [6.95, 5.87, 10.11], "O69": [4.54, 6.55, 4.0], "O71": [6.63, 0.45, 8.69], "O76": [5.2, 6.37, 12.0], "O80": [7.45, 7.04, 2.32], "O86": [6.45, 4.64, 1.96], "O89": [5.14, 0.51, 0.6], "O97": [6.34, 3.08, 10.17], "O100": [10.32, 4.43, 8.58], "O101": [8.65, 7.58, 10.33], "O103": [0.98, 4.77, 5.73], "O104": [5.24, 2.37, 7.36], "O107": [4.65, 4.6, 8.95], "Ni110": [7.79, 1.84, 9.73]}}, {"charge": "0", "unpaired_electrons": 1, "carriers": "on or beside the defect", "lowest_of_the_charges_tried_at_fermi_levels": "above 1.10 eV and below 1.43 eV", "formation_energy_in_r2scan_ev": 6.08, "bonds_of_the_added_Ni": "O at 1.75, O at 1.89, O at 1.96, O at 1.96, O at 2.05 Å", "atoms_with_most_spin": [{"atom": "Ni110", "spin": 0.96}, {"atom": "O45", "spin": 0.12, "from_the_added_atom_angstrom": 2.0, "bonds": "Al at 1.72, Al at 1.79, Ni at 1.96 Å"}], "other_minima": [{"uncorrected_energy_over_this_in_hse06_ev": 0.04, "unpaired_electrons": 3, "carriers": "some trapped elsewhere in the film"}, {"uncorrected_energy_over_this_in_hse06_ev": 0.14, "unpaired_electrons": 3}, {"uncorrected_energy_over_this_in_hse06_ev": 0.18, "unpaired_electrons": 3}], "unpaired_electrons_tried_in_either_method": [1, 3], "starts": {"HSE06": 6, "r²SCAN": 17}, "largest_force_ev_per_angstrom": 0.043, "relaxed_positions_of_atoms_that_moved_over_0.15_angstrom": {"Al1": [6.62, 3.36, 3.03], "Al7": [3.39, 7.83, 3.85], "Al8": [5.88, -0.05, 2.22], "Al13": [3.3, 5.32, 4.51], "Al15": [1.53, 4.76, 7.42], "Al16": [7.2, 4.66, 5.6], "Al21": [5.97, 6.23, 2.9], "Al25": [4.78, 2.25, 0.56], "Al27": [7.91, 6.19, 0.85], "Al36": [9.38, 3.39, 7.42], "Al42": [10.33, 4.02, 10.38], "O45": [7.86, 3.0, 8.14], "O48": [5.26, 10.17, 6.38], "O49": [7.1, 5.88, 4.4], "O51": [5.17, 9.01, 2.23], "O53": [2.16, 6.71, 4.5], "O56": [6.15, 3.49, 4.75], "O58": [8.84, 3.95, 5.77], "O64": [8.91, 0.5, 9.39], "O66": [3.41, 9.33, 4.84], "O67": [7.44, 0.63, 1.66], "O69": [4.57, 6.54, 4.0], "O71": [6.63, 0.44, 8.7], "O76": [5.18, 6.38, 12.0], "O80": [7.47, 7.06, 2.32], "O85": [10.13, 7.34, 6.39], "O86": [6.5, 4.7, 1.91], "O89": [5.13, 0.5, 0.63], "O90": [3.96, 0.36, 3.02], "O94": [2.85, 8.21, 2.2], "O97": [6.35, 3.06, 10.16], "O100": [10.32, 4.42, 8.58], "O103": [1.01, 4.78, 5.76], "O104": [5.26, 2.37, 7.36], "O107": [4.67, 4.6, 8.95], "O109": [10.61, 7.63, 1.92], "Ni110": [7.79, 1.82, 9.7]}}, {"charge": "−1", "unpaired_electrons": 2, "carriers": "on or beside the defect", "lowest_of_the_charges_tried_at_fermi_levels": "above 1.43 eV and below 5.41 eV", "formation_energy_in_r2scan_ev": 7.26, "correction_included_in_hse06_ev": 0.05, "bonds_of_the_added_Ni": "O at 1.91, O at 1.95, O at 1.97, O at 2.00 Å", "atoms_with_most_spin": [{"atom": "Ni110", "spin": 1.74}], "unpaired_electrons_tried_in_either_method": [0, 2], "starts": {"HSE06": 1, "r²SCAN": 14}, "largest_force_ev_per_angstrom": 0.01, "relaxed_positions_of_atoms_that_moved_over_0.15_angstrom": {"Al1": [6.73, 3.12, 2.9], "Al4": [3.18, 3.68, 9.56], "Al6": [3.68, 2.32, 3.3], "Al7": [3.33, 7.81, 3.86], "Al8": [5.74, 0.33, 2.24], "Al13": [3.31, 5.33, 4.5], "Al15": [1.48, 4.73, 7.33], "Al16": [7.25, 4.55, 5.5], "Al21": [6.02, 6.13, 2.95], "Al25": [4.68, 2.36, 0.55], "Al27": [7.94, 6.25, 0.86], "Al29": [8.76, 1.63, 2.88], "Al30": [10.06, 3.64, 4.48], "Al33": [1.05, 1.3, 2.76], "Al35": [2.99, 9.94, 2.18], "Al36": [9.3, 3.35, 7.55], "Al39": [4.91, 3.11, 5.85], "O44": [9.71, 6.26, 3.99], "O45": [7.79, 3.01, 8.26], "O46": [0.76, 10.17, 5.85], "O49": [7.1, 5.9, 4.45], "O50": [5.13, 2.43, 2.31], "O51": [4.92, 9.35, 1.97], "O53": [2.15, 6.71, 4.55], "O55": [1.7, 3.91, 10.53], "O56": [6.21, 3.38, 4.65], "O58": [8.87, 3.94, 5.91], "O59": [3.82, 4.04, 0.68], "O60": [2.46, 10.14, 0.59], "O64": [8.67, 0.37, 9.69], "O67": [7.27, 1.46, 2.08], "O68": [6.95, 5.89, 10.12], "O69": [4.56, 6.56, 4.0], "O72": [6.21, 4.73, 6.94], "O79": [3.7, 2.0, 9.89], "O80": [7.46, 7.07, 2.35], "O83": [1.25, 10.25, 2.89], "O84": [2.62, 5.99, 7.85], "O85": [10.16, 7.29, 6.48], "O86": [6.51, 4.63, 1.98], "O89": [5.38, 0.7, 0.5], "O90": [3.91, 0.48, 3.07], "O92": [0.52, 2.02, 4.32], "O94": [2.87, 8.13, 2.2], "O96": [8.52, 3.26, 3.44], "O97": [6.23, 3.27, 10.23], "O100": [10.31, 4.48, 8.55], "O101": [8.66, 7.6, 10.35], "O103": [0.95, 4.71, 5.63], "O104": [5.24, 2.31, 7.38], "Ni110": [7.76, 2.02, 9.97]}}, {"charge": "−2", "unpaired_electrons": 1, "carriers": "on or beside the defect", "lowest_of_the_charges_tried_at_fermi_levels": "above 5.41 eV", "formation_energy_in_r2scan_ev": 11.75, "correction_included_in_hse06_ev": 0.48, "bonds_of_the_added_Ni": "O at 1.94, O at 1.99, O at 2.21 Å", "atoms_with_most_spin": [{"atom": "Ni110", "spin": 0.95}], "other_minima": [{"uncorrected_energy_over_this_in_hse06_ev": 0.19, "unpaired_electrons": 1}, {"uncorrected_energy_over_this_in_hse06_ev": 0.89, "unpaired_electrons": 3, "carriers": "some trapped elsewhere in the film"}], "unpaired_electrons_tried_in_either_method": [1, 3], "starts": {"HSE06": 3, "r²SCAN": 17}, "largest_force_ev_per_angstrom": 0.037, "relaxed_positions_of_atoms_that_moved_over_0.15_angstrom": {"Al1": [6.59, 3.32, 3.11], "Al6": [3.71, 2.25, 3.29], "Al7": [3.32, 7.77, 3.84], "Al8": [5.82, -0.01, 2.22], "Al13": [3.04, 5.25, 4.69], "Al15": [1.57, 4.75, 7.4], "Al16": [7.31, 4.66, 5.68], "Al17": [10.15, 0.84, 10.53], "Al19": [8.13, 7.3, 4.02], "Al21": [5.91, 6.19, 2.99], "Al24": [1.66, 1.65, 7.72], "Al25": [4.75, 2.28, 0.61], "Al27": [7.95, 6.27, 0.87], "Al36": [9.47, 2.99, 8.25], "Al39": [4.88, 3.07, 5.88], "Al42": [10.52, 4.19, 10.38], "Al43": [6.21, 3.54, 8.45], "O44": [9.68, 6.28, 3.95], "O45": [7.81, 2.97, 8.17], "O46": [0.76, 10.15, 5.82], "O49": [7.04, 5.91, 4.49], "O50": [5.29, 2.34, 2.4], "O51": [5.21, 9.03, 2.21], "O53": [2.03, 6.77, 4.44], "O54": [1.36, 0.79, 9.25], "O56": [6.25, 3.44, 4.84], "O58": [8.97, 4.14, 5.64], "O59": [3.86, 3.95, 0.8], "O64": [8.76, 0.4, 9.53], "O67": [7.37, 0.67, 1.65], "O68": [6.96, 5.89, 10.18], "O69": [4.46, 6.47, 4.06], "O74": [3.23, 4.01, 3.46], "O75": [10.44, 1.86, 7.22], "O78": [2.96, 0.7, 6.98], "O79": [3.74, 1.98, 9.93], "O80": [7.43, 7.04, 2.36], "O85": [10.12, 7.24, 6.46], "O86": [6.43, 4.68, 2.06], "O89": [5.08, 0.5, 0.61], "O90": [3.93, 0.36, 3.02], "O95": [10.06, 1.46, 1.72], "O97": [6.27, 3.23, 10.31], "O100": [10.39, 4.58, 8.58], "O101": [8.68, 7.6, 10.35], "O103": [1.35, 4.83, 5.67], "O104": [5.24, 2.32, 7.42], "O107": [4.67, 4.58, 8.95], "O108": [9.89, 2.62, 9.98], "O109": [10.62, 7.66, 1.92], "Ni110": [7.61, 1.76, 10.31]}}]}